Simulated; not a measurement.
{"formula": "Ba3Au4", "space_group": "Cmcm", "property": "plasma frequency and Fermi velocity", "method": {"name": "r²SCAN", "program": "The DFT code and BoltzTraP2 26.3.1", "known_error": "In our tests on 28 metals, its plasma frequencies missed the measured ones by 13% in the median and were mostly too high, most of all in the magnets Fe and FeSn, at 1.7 and 2.6 times the measured."}, "notes": ["BoltzTraP2 interpolated the bands from 1571 irreducible k-points. The sums over the Fermi surface are at 300 K, without spin–orbit coupling. The plasma frequency is Drude's, unscreened. All electrons are taken to have one mean free path λ, which isn't calculated. Correlations that make electrons heavier are left out."], "caution": "The crystal's structure or ground state is in some doubt; see the notes after the results.", "structure": {"cell": {"a": 4.523, "b": 11.692, "c": 16.266}, "sites": [["Ba", "4c", 0, 0.0571, 0.25], ["Ba", "8f", 0, 0.3283, 0.0961], ["Au", "4a", 0, 0, 0], ["Au", "4c", 0, 0.7714, 0.25], ["Au", "8f", 0, 0.3887, 0.6021]], "relaxed_in": "r²SCAN", "starting_structure": "a calculated one from the Alexandria database"}, "values": {"plasma_frequency_eV": 2.85, "rms_fermi_velocity_1e5_m_per_s": 3.93, "resistivity_times_mean_free_path_1e-16_ohm_m2": 25.9, "lowest_plasma_frequency_eV": 2.76, "highest_plasma_frequency_eV": 3.01, "resistivity_times_mean_free_path_along_best_axis_1e-16_ohm_m2": 22.4, "resistivity_times_mean_free_path_along_worst_axis_1e-16_ohm_m2": 28.3}, "ground_state": {"method": "r²SCAN", "program": "dft", "energy_above_hull_meV_per_atom": 40, "magnetic_order": "none"}, "notes_on_the_results": {"notes": ["The plasma frequency is 3.01 eV along a, 2.77 along b and 2.76 along c, with a root mean square of 2.85. On their own k-mesh, these sums have 0.62 states per eV and atom at the Fermi level.", "The resistivity times λ is 22.4 × 10⁻¹⁶ Ω m² along a, 27.8 along c and 28.3 along b, with a harmonic mean of 25.9.", "The remaining notes are on the crystal's structure and ground state.", "Another structure of this formula, one built by analogy with a form of Ba₃PdAu₃, in space group Immm, lies 38 meV per atom below the crystal."]}, "run_times": {"this_property": ["r²SCAN single point with band energies, 10 runs (14 atoms, 120 k-points): from 16 s (bands at 42 k-points) to 5.1 min (bands at 620 k-points) on 16 vCPUs (Intel Xeon), summing to 17 min.", "BoltzTraP2, band interpolation and Boltzmann transport, 5 runs (14 atoms, 6 bands): from 2 s (42 irreducible k-points) to 18 s (1,571 irreducible k-points) on 4 vCPUs (AMD EPYC), summing to 28 s.", "Together these used 4.6 vCPU-hours."]}}